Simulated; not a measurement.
{"formula": "Na2IrH2F8", "space_group": "C2/m", "property": "relaxed structure and formation energy", "method": {"name": "r²SCAN", "program": "Our DFT code, and our DFT code for spin–orbit coupling, in r²SCAN's locally collinear form", "known_error": "On oxides and halides in our tests, it missed measured formation enthalpies by 0.07 eV per atom and volumes by 1% on average. Its competing phases and elements may have used any of our builds. Put on one zero, their energies agreed within 0.13 meV per atom in nine of ten, but about one magnetic run in fifty ended in another state."}, "notes": ["A learned potential took the relaxation's first steps, and DFT finished it. No distortion of lower symmetry was looked for, except any that an order of spins or orbitals brings, so the crystal may be unstable against one.", "The values with spin–orbit coupling rest on a further run, with no atom moved and the spins started along c. All the others leave it out. In our tests on six compounds, our DFT code and VASP differed by 0.01 eV per atom on average in the coupling's effect on the formation energy.", "The hull is built from a list of measured and predicted phases of these elements, in the same method. Most of those were relaxed by a learned potential and then loosely by DFT, which in a few left the potential's cell as it was.", "In our tests the cohesive energies of 22 transition metals missed by 0.4 eV per atom on average, and a compound carries its elements' errors in proportion.", "A label such as F1 counts that element's sites, in the structure's order.", "The formation energy is relative to bcc Na, fcc Ir, H₂ molecules and F₂ molecules.", "Our list of phases has no other structure of this formula, so none was compared.", "The magnetic orders were compared without spin–orbit coupling, which is strong on Ir, and can change which is lowest.", "r²SCAN can choose the wrong magnetic order, or give one to a crystal that really has none."], "caution": "Some of these results are doubtful; see the notes after them.", "structure": {"cell": {"a": 7.352, "b": 8.032, "c": 5.506, "beta": 114.43}, "sites": [["Na", "4g", 0, 0.2643, 0], ["Ir", "2c", 0, 0, 0.5], ["H", "4i", 0.352, 0, 0.2764], ["F", "4i", 0.1438, 0, 0.263], ["F", "4i", 0.4675, 0, 0.2355], ["F", "8j", 0.1643, 0.1693, 0.7367]], "relaxed_in": "r²SCAN", "before_relaxation": {"source": "a guess, made by putting other elements into another crystal's structure, and relaxing or resizing it with learned potentials", "space_group": "C2/m", "cell": {"a": 7.373, "b": 8.061, "c": 5.467, "beta": 114.3}, "sites": [["Na", "4g", 0, 0.2652, 0], ["Ir", "2c", 0, 0, 0.5], ["H", "4i", 0.3552, 0, 0.2793], ["F", "4i", 0.1456, 0, 0.2667], ["F", "4i", 0.4687, 0, 0.2358], ["F", "8j", 0.165, 0.1694, 0.7387]]}}, "values": {"formation_energy_eV_per_atom": -2.153, "energy_above_hull_meV_per_atom": 0, "cohesive_energy_eV_per_atom": 3.77, "band_gap_eV": 0.74, "gap_is_direct": true, "least_direct_gap_eV": 0.74, "density_g_per_cm3": 4.4, "volume_Å3_per_atom": 11.39, "magnetic_order": "ferromagnetic", "kind_of_order_is_decided_in_this_method": false, "net_moment_μB_per_formula_unit": 1.0, "formation_energy_with_spin_orbit_eV_per_atom": -2.172, "band_gap_with_spin_orbit_eV": 0.84, "dimensions_of_bonding": 3, "is_polar": false, "nearest_neighbours_Å": {"H–F": 0.96, "Ir–F": 1.92, "Na–F": 2.35}, "neighbours": {"Na": "8 F (2 at 2.35, 4 at 2.36 and 2 at 2.54 Å) [NaF₈ square antiprism]", "Ir": "6 F (4 at 1.92 and 2 at 1.99 Å) [IrF₆ octahedron, angles 85 to 95°]", "H": "1 F at 0.96 Å, facing 1 F at 1.50 Å (F–H···F 165°)", "F1": "1 H at 1.50 Å (bonded to another atom), 1 Ir at 1.99 Å and 2 Na at 2.54 Å", "F2": "1 H at 0.96 Å and 2 Na at 2.36 Å (Na–F–Na 107°)", "F3": "1 Ir at 1.92 Å and 2 Na at 2.35 and 2.36 Å"}, "shortest_distances_of_other_pairs_Å": {"Na–Ir": 3.48, "Na–Na": 3.68}, "lowest_mixture_of_other_formulas": [{"formula": "Na2IrF6", "space_group": "P4_2/mnm", "share_of_atoms": 0.692, "formation_energy_eV_per_atom": -2.352, "structure_is_from": "OQMD"}, {"formula": "HF", "space_group": "Cmc2_1", "share_of_atoms": 0.308, "formation_energy_eV_per_atom": -1.647, "structure_is_from": "our own calculations"}], "energy_above_that_mixture_meV_per_atom": -18}, "notes_on_the_results": {"notes": ["The lowest orders that were compared lie within 1 meV per magnetic atom of each other, so in this method the crystal would order only below about 10 K, if at all, unless other pairs of spins couple more strongly.", "Through its 8 F, Na shares edges with 4 Na and 2 Ir, and corners with 2 Ir. Through its 6 F, Ir shares edges with 4 Na, and corners with 4 Na.", "The relaxed crystal is itself among the listed phases, one built by analogy with a form of Na₂CrH₂F₈.", "The magnetic order is undecided, since the lowest states are too close to rank with confidence.", "The gap depends on the order: in r²SCAN and on the same k-points, another state, with opposed spins and no net moment, has a gap that is 0.06 eV wider.", "The band gap is direct, at the zone-boundary point k = (0, 1, 0). Both edges of the gap belong to the minority spin. Here k is in the reciprocal axes of the conventional cell.", "Without a U, the gap in r²SCAN of a compound with moments on an open d shell can be several times too narrow.", "Spin–orbit coupling takes its largest spin moment from 0.51 to 0.21 μB.", "The two runs' gaps are 0.86 eV with the coupling and 0.77 eV without it, and the gap that is given adds that change to the ground state's own. The spins' common axis was held where it started, and another may be lower in energy.", "With spin–orbit coupling, Ir's spin density can point many ways within each atom, and r²SCAN has no unique form for that. The run with it takes the locally collinear form, which follows the spin's direction at each point. The gap and Ir's spin can depend strongly on that choice, and on the code. The projected form, which is our DFT code's default and takes only the spin along one axis, tends to give narrower gaps, and the multicollinear form wider ones. None is known to be the most accurate. We haven't tested this form's energies or densities of states against another code."]}, "run_times": {"relaxation_and_ground_state": ["The learned potential PET-MAD, first guess at the structure, which DFT may not use (13 atoms): 8 s on 4 vCPUs (AMD EPYC).", "Our DFT code, r²SCAN single point, 4 runs (13 atoms): from 7 s (60 k-points, spin-polarised) to 19 s (144 k-points, spin-polarised, light settings) on 4 vCPUs, summing to 51 s.", "Our DFT code, r²SCAN single point, 8 runs (spin-polarised): from 8 s (26 atoms, 60 k-points, light settings) to 18 s (26 atoms, 72 k-points, light settings) on 16 vCPUs (Intel Xeon), summing to 1.8 min.", "Our DFT code, r²SCAN relaxation (13 atoms, 120 k-points, spin-polarised, 6 steps): 19 s on 16 vCPUs (Intel Xeon).", "Our DFT code, r²SCAN single point with band energies, 2 runs (13 atoms, 294 k-points, spin-polarised): 7 s (bands at 5 k-points) and 18 s (bands at 225 k-points) on 16 vCPUs.", "Our DFT code, r²SCAN single point with band energies (13 atoms, 84 k-points, bands at 14 k-points, spin-polarised): 33 s on 4 vCPUs (Intel Xeon).", "Our DFT code, r²SCAN+SOC single point with band energies (13 atoms, 84 k-points, bands at 14 k-points, with a search for the band edges over many further k-points): 2.8 min on 4 vCPUs (Intel Xeon).", "Together these used 57 vCPU-minutes."]}}